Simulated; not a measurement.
{"formula": "Cs4PbBr6", "space_group": "R-3c", "property": "relaxed structure and ground state", "method": {"name": "r²SCAN", "program": "VASP 6.6.1", "in_general": "The crystal is relaxed with density functional theory in VASP, a plane-wave PAW code, using r²SCAN, a meta-GGA functional, with spin. DFT starts from a learned potential's guess (PET-MAD or PET-OMat) where that lies near the starting structure, and from the starting structure too where the guess goes far. A few collinear magnetic orders are tried wherever a moment survives, and the relaxation keeps the starting symmetry unless such an order lowers it. All this is at 0 K, for perfectly ordered crystals, without zero-point energy, spin–orbit coupling, a Hubbard U or long-range dispersion forces. VASP gives the energies, forces and stresses, and our own optimiser moves the atoms and the cell, with the stress corrected for the finite cutoff.", "caveats": ["Spin–orbit coupling, which is left out, may narrow this gap. In our tests on 186 insulators with lead, pooled over methods from PBE and r²SCAN to hybrids and G₀W₀, it took 0.3 eV off the gap in the median, and up to 1.4."]}, "values": {"volume_Å3_per_atom": 43.74, "density_g_per_cm3": 4.2, "formation_energy_eV_per_atom": -1.808, "cohesive_energy_eV_per_atom": 3.03, "band_gap_eV": 4.29, "least_direct_gap_eV": 4.29, "magnetic_order": "none"}, "structure": {"cell": {"a": 13.832, "c": 17.425}, "sites": [["Cs", "6a", 0, 0, 0.25], ["Cs", "18e", 0.3758, 0, 0.25], ["Pb", "6b", 0, 0, 0], ["Br", "36f", 0.0287, 0.1922, 0.3987]], "relaxed_in": "r²SCAN", "starting_structure": "a measured one from the Crystallography Open Database", "before_relaxation": {"space_group": "R-3c", "cell": {"a": 13.722, "c": 17.299}, "sites": [["Cs", "6a", 0, 0, 0.25], ["Cs", "18e", 0.3751, 0, 0.25], ["Pb", "6b", 0, 0, 0], ["Br", "36f", 0.029, 0.1926, 0.3985]]}}, "measured": ["Measured at an unlisted temperature: a = 13.722 Å and c = 17.299 Å (Chemistry of Materials, 2017; COD 4002857). The relaxed volume is 2.4% larger. In the measured cell, the relaxed fractional coordinates put every atom within 0.01 Å of its measured place."], "notes_on_the_results": {"notes": ["Relaxed Cs₄PbBr₆: space group R-3c, 22 atoms in the primitive cell, 43.74 Å³ per atom, 4.20 g/cm³", "Neighbours: Cs1 has 6 Br at 3.59 Å [distorted CsBr₆ trigonal prism]. Cs2 has 8 Br at 3.72 to 3.84 Å. Pb has 6 Br at 3.05 Å [PbBr₆ octahedron]. Br has 1 Pb at 3.05 Å and 5 Cs at 3.59 to 3.84 Å.", "Formation energy: −1.808 eV per atom, from bcc Cs (space group Im-3m), fcc Pb (space group Fm-3m) and solid Br₂ (space group Cmce).", "Magnetism: no moments survive from a start with parallel spins.", "Band gap (r²SCAN): 4.29 eV, direct, at Γ. Spin–orbit coupling, which is left out, may narrow this gap. In our tests on 186 insulators with lead, pooled over methods from PBE and r²SCAN to hybrids and G₀W₀, it took 0.3 eV off the gap in the median, and up to 1.4."]}, "run_times": {"this_calculation": ["The learned potential PET-MAD, first guess at the structure, which DFT may not use (22 atoms): 13 s on 4 vCPUs (AMD EPYC).", "VASP, r²SCAN single point (22 atoms, 2×2×2 k-mesh, spin-polarised, light settings): 13 min on 4 vCPUs (AMD EPYC).", "The learned potential PET-OMat, finite-difference Hessian to precondition DFT's relaxation, 2 runs (22 atoms): 12 to 15 s each on 4 vCPUs (AMD EPYC).", "VASP, r²SCAN relaxation, 2 runs (22 atoms, 3 steps): 6.4 min (2×2×2 k-mesh) and 11 min (3×3×3 k-mesh) on 16 vCPUs (AMD EPYC).", "VASP, r²SCAN single point with band energies (22 atoms, 3×3×3 k-mesh, bands at 30 k-points): 11 min on 16 vCPUs (AMD EPYC).", "Together these used 8.3 vCPU-hours."]}}